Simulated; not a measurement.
{"formula": "NaNd(SO4)2", "space_group": "P-1", "property": "Bader charges", "method": {"name": "r²SCAN, with Bader's analysis of the density", "program": "our DFT code", "known_error": "In our tests on ten compounds of lanthanides with 4f in the core, our DFT code's charge on the lanthanide was 0.03 to 0.08 e higher than VASP's, and no other element's differed by more."}, "notes": ["A Bader charge is not an oxidation state: in a salt it's usually smaller, and in an alloy it also counts how the atoms share the space.", "Our own script averages the atoms' charges, and gives any maximum of the density on a bond between two like atoms of a non-metal or metalloid to those atoms.", "The remaining notes are on the crystal's structure and ground state.", "Nd is calculated as trivalent, with its 4f electrons held in the core, so their moment and levels are left out. Its PAW file is pslibrary's, regenerated with an added f projector that was set by agreement with VASP.", "The gap in r²SCAN is usually too narrow, but the 4f levels that are left out, above all Pr's and Tb's, can really lie inside a wide gap, and make the real one narrower still."], "structure": {"cell": {"a": 6.313, "b": 6.952, "c": 7.123, "alpha": 99.05, "beta": 96.35, "gamma": 90.7}, "sites": [["Na", "2i", 0.0595, 0.193, 0.2876], ["Nd", "2i", 0.3618, 0.6947, 0.2048], ["S", "2i", 0.1323, 0.3177, 0.7856], ["S", "2i", 0.4361, 0.7873, 0.7144], ["O", "2i", 0.0023, 0.1608, 0.8406], ["O", "2i", 0.0175, 0.5268, 0.2494], ["O", "2i", 0.247, 0.2458, 0.621], ["O", "2i", 0.2856, 0.7927, 0.5404], ["O", "2i", 0.3026, 0.393, 0.9445], ["O", "2i", 0.3115, 0.794, 0.879], ["O", "2i", 0.4108, 0.0446, 0.2535], ["O", "2i", 0.4399, 0.391, 0.3126]], "relaxed_in": "r²SCAN", "starting_structure": "a measured one from the Crystallography Open Database"}, "values": {"mean_charges_e": {"Na": 0.92, "Nd": 2.38, "S": 4.09, "O": -1.44}, "mean_basin_volumes_Å3": {"Na": 9.1, "Nd": 15.7, "S": 3.4, "O": 15.2}}, "ground_state": {"method": "r²SCAN", "program": "our DFT code", "energy_above_hull_meV_per_atom": 0, "magnetic_order_without_4f_moments": "none"}, "run_times": {"this_property": ["Our DFT code, r²SCAN single point with Bader charges (24 atoms, 144 k-points): 29 s on 16 vCPUs (AMD EPYC)."]}}